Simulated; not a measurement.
{"material": "amorphous La₂Si₂O₇", "defect": "P in place of La", "method": "These results are calculated by density functional theory, in the hybrid HSE06 unless a key names another functional. The film is modelled by 6 periodic cells, with no surface, which were chosen from 8 for a low energy, a wide gap and few dangling bonds. First the learned potential PET-MAD-S 1.6 quenched them from the melt at about 70 K/ps, with springs to keep hot anions from pairing. r²SCAN then aged each by keeping whichever of over 100 local disturbances lowered it, and r²SCAN+rVV10 relaxed it to zero stress. Plain r²SCAN then relaxed its atoms once more. Each site is a random La atom of a cell. The film only relaxes about the defect, and isn't melted or annealed with it, so an impurity that was there during growth may be bonded otherwise. Our plane-wave PAW DFT code relaxed each charge at fixed volume and spin, first in r²SCAN (500 eV) from distorted starts and from the neighbouring charges' structures, and then in HSE06 (450 eV) from the best of those, at Γ. Spin–orbit coupling and zero-point motion are left out. Charged cells have Kumagai and Oba's correction, and vertical levels that of Gake et al., both in our own code, with the film's dielectric constants from perturbation theory in r²SCAN, at Γ in one to three of its cells.", "known_error": "In our tests, mostly on vacancies, H and main-group guests in oxides and nitrides, a site's thermodynamic level in HSE06 moved by 0.05 eV in VASP at the same structures (root mean square), by 0.2 in a cell four times as large, and by 0.2 with 60% more starts, which moved a mean of six sites by 0.1. Most hardly moved, and a few by 1 eV or more. Those starts moved HSE06's vertical levels by 0.4 eV, and formation energies in both HSE06 and r²SCAN by 0.2, apart from two sites in Si₃N₄. Where we compared them, HSE06's gaps of such cells lay from about 1.5 eV under measured ones (SiO₂ and AlN) to about 1 over (Nb₂O₅), so whether a level near an edge is in a real film's gap isn't settled.", "check_against_measurements": "In HSE06, eleven vertical levels in amorphous oxides were 0.9 eV from measured absorption, photoemission and detrapping energies (root mean square), which misses our bar of 0.6, though an absorption also has the attraction that these leave out. The error in a change was 1.2 eV, against 2.1 for predicting none. HSE06's thermodynamic levels in two silicate glasses failed against redox potentials in melts: under 80% of pairs were in order, and changes were worse than predicting none. A melt compensates each charge and these cells don't, and the errors follow the defect's charge, by about 1 eV for each unit.", "definitions": "A level is the Fermi level at which two relaxed charges are equal in energy, whatever barrier lies between them. A vertical level keeps the atoms of its first charge, and has no attraction between electron and hole. Each method's edges are its own highest filled and lowest empty levels of the same cell with nothing added. They can be tail states, and they and the film's own traps can lie on the miscoordinated atoms that a fast quench leaves. U is the level at which a charge gains an electron less that at which it loses one. It is given only at sites where every carrier is on or beside the defect, and the spin on the P changes in both steps with no bond between anions made or broken, so its mean needn't be the difference of the mean levels. A carrier counts as spread if under about half of it lies in a sphere of 15 atoms' volume. So small a cell can't hold a shallow, hydrogen-like state. A state with no unpaired electron is spin-restricted. Each method has its own state of each charge, which is the lowest that it found, except that one with a spread carrier has to be 0.7 eV lower to count, and one with a carrier trapped elsewhere 0.5 eV. Charges that weren't tried can be lower, as the film itself can trap further carriers. A bond is any contact within 0.45 Å of the covalent radii's sum that no third atom bridges at over 80°. Formation energies have the Fermi level at the method's own valence edge, and exchange atoms with black P and double hcp La. They leave out what the glass itself gained, where undoing the defect shows a gain. If the P held all the change, its formal valence would be the charge plus 3. An atom's spin or share is that in its Voronoi cell.", "charges_tried": ["+2", "+1", "0", "−1"], "site": "5 of 6", "place_angstrom": [7.99, 10.57, 2.6], "bonds_of_the_La_that_was_there_in_r2scan": "O at 2.28, O at 2.37, O at 2.44, O at 2.47, O at 2.79, O at 2.84, O at 3.12 Å", "the_host_cells_atoms_by_number_of_bonds_in_r2scan": {"La": {"7": 4, "8": 13, "9": 3}, "O": {"2": 2, "3": 37, "4": 31}, "Si": {"4": 20}}, "structure_before_relaxing_made_from_the_r2scan_host": {"lattice_angstrom": [[11.786, 0.058, 0.11], [0.051, 11.281, -0.24], [0.107, -0.241, 11.636]], "positions_angstrom": {"La1": [4.78, 4.21, 3.66], "La2": [4.64, 8.33, 8.77], "La3": [4.33, 10.48, 3.99], "La4": [0.31, 7.92, 4.21], "La5": [5.18, 3.74, 9.41], "La6": [7.48, 11.22, 8.01], "La7": [5.59, -0.11, 11.48], "La8": [0.71, 4.44, 2.29], "La9": [8.58, 6.7, 8.09], "La10": [9.68, 0.58, 11.57], "La11": [11.52, 8.8, 8.54], "La12": [2.45, 5.19, 6.98], "La13": [11.77, 4.0, 9.86], "La14": [10.41, 7.96, 0.88], "La15": [6.3, 6.34, 0.72], "La16": [2.99, 0.35, 8.51], "La17": [12.07, 11.17, 2.31], "La18": [8.87, 5.41, 3.88], "La19": [8.49, 3.2, 6.7], "O20": [4.79, 10.36, 1.65], "O21": [6.49, 4.02, 1.76], "O22": [2.78, 7.4, 10.29], "O23": [6.23, 8.9, 3.96], "O24": [8.56, 5.87, 1.37], "O25": [8.06, 9.65, 6.59], "O26": [0.55, 6.13, 5.84], "O27": [2.44, 9.76, 0.33], "O28": [11.92, 0.78, 7.49], "O29": [6.97, 8.13, 9.32], "O30": [4.5, 5.45, 10.89], "O31": [4.48, 1.74, 5.13], "O32": [2.77, 1.44, 0.52], "O33": [9.53, 3.14, 4.54], "O34": [11.97, 8.89, 2.26], "O35": [10.41, 8.49, 6.34], "O36": [2.8, 3.29, 2.46], "O37": [3.59, 2.59, 7.53], "O38": [2.21, 9.66, 9.34], "O39": [0.2, 4.15, 7.41], "O40": [1.77, 1.69, 9.85], "O41": [11.02, 6.5, 8.27], "O42": [6.56, 6.21, 3.85], "O43": [0.2, 0.73, 0.2], "O44": [4.75, 5.94, 8.18], "O45": [3.5, 8.15, 1.96], "O46": [9.35, 1.18, 7.39], "O47": [9.44, 8.17, 9.94], "O48": [12.16, 8.43, 10.85], "O49": [7.64, 8.42, 0.37], "O50": [4.57, 5.13, 5.78], "O51": [6.71, 3.13, 4.75], "O52": [9.6, 1.11, 2.65], "O53": [2.24, 4.91, 9.64], "O54": [4.41, 5.82, 2.05], "O55": [9.76, 5.34, 6.28], "O56": [11.77, 2.39, 3.24], "O57": [9.77, 10.25, 0.97], "O58": [2.67, 7.62, 7.2], "O59": [8.24, 7.52, 5.2], "O60": [10.84, 5.45, 0.23], "O61": [4.05, 9.81, 6.74], "O62": [7.81, 10.37, 10.43], "O63": [10.66, 1.94, 9.59], "O64": [0.79, 3.28, 0.23], "O65": [5.9, 7.36, 6.23], "O66": [2.18, 6.11, 0.66], "O67": [10.77, 6.39, 3.15], "O68": [6.58, 1.52, 6.77], "O69": [6.47, 0.42, 4.32], "O70": [4.89, 1.89, 2.09], "O71": [7.13, 4.95, 10.31], "O72": [6.96, 5.07, 7.14], "O73": [2.68, 8.84, 4.7], "O74": [7.47, 2.58, 9.24], "O75": [2.68, 0.6, 3.01], "O76": [1.42, 9.88, 6.72], "O77": [2.5, 3.5, 5.28], "O78": [9.9, 3.74, 2.1], "O79": [10.26, 10.76, 8.91], "O80": [7.21, 1.38, 1.05], "O81": [5.1, -0.34, 9.29], "O82": [2.03, 6.26, 3.23], "O83": [5.51, 2.39, 11.3], "O84": [0.24, 10.82, 4.57], "O85": [9.04, 3.42, 11.34], "O86": [2.29, 0.83, 6.03], "O87": [9.29, 4.47, 8.9], "O88": [9.38, 9.58, 4.1], "O89": [4.91, 8.66, 11.22], "Si90": [6.12, 2.6, 1.15], "Si91": [6.63, 7.56, 4.73], "Si92": [2.94, 5.83, 10.77], "Si93": [0.93, 11.26, 5.9], "Si94": [3.02, 6.6, 2.03], "Si95": [10.56, 0.88, 8.4], "Si96": [10.17, 2.49, 3.23], "Si97": [5.58, 5.83, 6.78], "Si98": [6.15, 1.7, 5.23], "Si99": [3.16, 2.26, 5.98], "Si100": [2.76, 8.93, 6.3], "Si101": [3.22, 1.8, 2.07], "Si102": [3.91, 9.25, 0.87], "Si103": [1.92, 8.78, 10.65], "Si104": [1.44, 1.59, 11.42], "Si105": [9.08, 8.95, 5.56], "Si106": [8.24, 3.81, 9.94], "Si107": [8.0, 8.72, 10.49], "Si108": [11.24, 5.53, 6.93], "Si109": [9.53, 4.71, 0.82], "P110": [7.99, 10.57, 2.6]}}, "gap_in_hse06_ev": 5.53, "gap_in_r2scan_ev": 4.51, "levels": [{"charges": "+2/+1", "above_valence_edge_in_hse06_ev": 4.2, "below_conduction_edge_in_hse06_ev": 1.33, "above_valence_edge_in_r2scan_ev": 3.44}, {"charges": "+1/0", "above_valence_edge_in_hse06_ev": 2.3, "below_conduction_edge_in_hse06_ev": 3.23, "above_valence_edge_in_r2scan_ev": 1.77}, {"charges": "0/−1", "above_valence_edge_in_hse06_ev": 4.46, "below_conduction_edge_in_hse06_ev": 1.07, "above_valence_edge_in_r2scan_ev": 3.78}, {"charges": "+2/0", "above_valence_edge_in_hse06_ev": 3.25, "below_conduction_edge_in_hse06_ev": 2.28, "above_valence_edge_in_r2scan_ev": 2.61}], "vertical_levels": [{"from_charge": "+1", "to_charge": "+2", "above_valence_edge_in_hse06_ev": -0.05, "below_conduction_edge_in_hse06_ev": 5.58, "notes_on_hse06": ["Here it lies within the valence band."]}, {"from_charge": "+1", "to_charge": "0", "above_valence_edge_in_hse06_ev": 4.38, "below_conduction_edge_in_hse06_ev": 1.15}, {"from_charge": "0", "to_charge": "+1", "above_valence_edge_in_hse06_ev": 0.45, "below_conduction_edge_in_hse06_ev": 5.08}, {"from_charge": "−1", "to_charge": "0", "above_valence_edge_in_hse06_ev": 2.15, "below_conduction_edge_in_hse06_ev": 3.38}], "u_by_charge_in_hse06_ev": {"+1": -1.9, "0": 2.17}, "states_in_hse06": [{"charge": "+2", "unpaired_electrons": 0, "lowest_of_the_charges_tried_at_fermi_levels": "below 3.25 eV", "formation_energy_in_r2scan_ev": -0.89, "correction_included_in_hse06_ev": 0.21, "bonds_of_the_added_P": "O at 1.49, O at 1.54, O at 1.55, O at 1.59 Å", "unpaired_electrons_tried_in_either_method": [0], "starts": {"HSE06": 1, "r²SCAN": 12}, "largest_force_ev_per_angstrom": 0.027, "relaxed_positions_of_atoms_that_moved_over_0.15_angstrom": {"La1": [5.48, 3.95, 3.61], "La2": [4.47, 8.17, 9.31], "La3": [4.42, 10.14, 4.35], "La4": [0.64, 8.07, 4.06], "La5": [5.19, 3.92, 9.06], "La6": [7.0, 10.73, 7.9], "La7": [6.33, -0.87, 12.24], "La8": [1.27, 4.11, 2.71], "La9": [8.47, 6.76, 7.92], "La10": [9.54, 0.93, 10.99], "La11": [11.67, 8.84, 8.72], "La12": [2.49, 5.52, 6.35], "La13": [11.96, 3.98, 9.72], "La14": [10.17, 7.76, 0.72], "La16": [3.49, 0.48, 9.22], "La17": [12.59, 11.47, 2.32], "La18": [9.48, 5.69, 3.84], "La19": [8.55, 3.16, 6.83], "O20": [4.64, 10.22, 2.03], "O21": [6.24, 3.85, 1.26], "O22": [2.52, 7.37, 10.77], "O23": [5.87, 8.45, 3.88], "O25": [8.42, 9.25, 6.74], "O26": [0.17, 6.1, 5.25], "O27": [2.3, 9.69, 0.78], "O28": [11.3, 0.74, 6.77], "O29": [7.0, 8.28, 9.16], "O30": [4.54, 5.72, 10.78], "O31": [4.24, 1.94, 5.34], "O32": [2.39, 1.33, 0.8], "O33": [9.4, 3.26, 4.42], "O34": [10.49, 10.02, 2.38], "O35": [10.73, 8.87, 5.45], "O36": [3.4, 3.21, 2.47], "O37": [3.25, 3.38, 7.37], "O38": [2.3, 9.72, 9.78], "O39": [0.35, 4.71, 7.39], "O40": [1.6, 1.73, 10.0], "O41": [10.81, 7.02, 7.67], "O42": [7.11, 5.93, 3.85], "O43": [-0.16, 0.96, 0.29], "O44": [4.62, 6.23, 7.79], "O45": [3.19, 8.09, 2.45], "O46": [8.79, 0.85, 7.51], "O47": [9.55, 8.0, 9.83], "O48": [12.02, 8.68, 11.19], "O49": [7.7, 8.39, 0.11], "O50": [4.77, 5.23, 5.42], "O51": [6.67, 2.59, 5.56], "O52": [9.49, 1.05, 2.84], "O53": [2.19, 4.88, 10.06], "O54": [4.77, 5.93, 2.43], "O56": [11.71, 2.25, 3.37], "O57": [8.05, 10.48, 2.0], "O58": [2.1, 7.72, 7.69], "O59": [8.45, 7.96, 4.49], "O60": [10.81, 5.53, -0.01], "O61": [3.94, 9.71, 7.39], "O62": [8.2, 10.31, 10.27], "O63": [10.5, 2.08, 9.02], "O64": [0.78, 3.41, 0.47], "O65": [6.51, 7.17, 6.11], "O66": [2.51, 5.89, 1.08], "O67": [11.05, 6.96, 2.69], "O68": [5.38, 1.53, 7.79], "O69": [5.97, -0.02, 5.87], "O70": [5.02, 1.48, 1.5], "O71": [7.25, 5.22, 10.26], "O72": [6.8, 4.91, 7.28], "O73": [2.78, 8.6, 5.28], "O74": [7.53, 2.89, 9.13], "O75": [2.93, 0.68, 3.17], "O76": [1.34, 10.09, 6.97], "O77": [2.09, 3.5, 5.04], "O78": [10.04, 3.66, 1.99], "O79": [10.55, 10.83, 8.85], "O80": [7.18, 1.54, 0.19], "O81": [5.2, -0.8, 10.01], "O82": [2.34, 6.03, 3.66], "O83": [5.02, 2.41, 10.79], "O84": [0.95, 10.72, 4.44], "O85": [9.12, 3.47, 11.21], "O86": [2.1, 1.11, 6.48], "O87": [9.42, 4.71, 8.87], "O88": [8.99, 10.57, 4.35], "O89": [4.84, 8.28, 11.81], "Si90": [5.89, 2.51, 0.44], "Si91": [6.87, 7.41, 4.5], "Si92": [2.95, 5.79, 11.09], "Si94": [3.28, 6.46, 2.45], "Si95": [10.32, 0.77, 8.06], "Si97": [5.66, 5.85, 6.6], "Si98": [5.61, 1.54, 6.17], "Si99": [2.85, 2.52, 6.05], "Si100": [2.6, 8.99, 6.83], "Si101": [3.47, 1.66, 2.02], "Si102": [3.78, 9.11, 1.31], "Si103": [1.82, 8.83, 11.02], "Si104": [1.21, 1.7, 11.55], "Si105": [9.18, 9.2, 5.33], "Si106": [8.32, 4.08, 9.85], "Si107": [8.15, 8.68, 10.25], "Si108": [11.15, 5.77, 6.71], "Si109": [9.67, 4.68, 0.73], "P110": [9.24, 10.79, 2.83]}}, {"charge": "+1", "unpaired_electrons": 1, "carriers": "on or beside the defect", "formation_energy_in_r2scan_ev": 2.55, "correction_included_in_hse06_ev": 0.0, "bonds_of_the_added_P": "O at 1.50, O at 1.55, O at 1.57 Å", "atoms_with_most_spin": [{"atom": "P110", "spin": 0.55}, {"atom": "O34", "spin": 0.1, "from_the_added_atom_angstrom": 1.6, "bonds": "P at 1.55, La at 2.62, La at 2.67 Å"}], "unpaired_electrons_tried_in_either_method": [1], "starts": {"HSE06": 1, "r²SCAN": 23}, "largest_force_ev_per_angstrom": 0.025, "relaxed_positions_of_atoms_that_moved_over_0.15_angstrom": {"La1": [5.58, 3.88, 3.62], "La2": [4.43, 8.19, 9.47], "La3": [4.64, 9.76, 4.56], "La4": [0.64, 8.07, 4.13], "La5": [5.13, 3.95, 9.11], "La6": [7.03, 10.73, 8.11], "La7": [6.25, -0.83, 12.42], "La8": [1.33, 3.86, 2.78], "La9": [8.36, 6.67, 8.09], "La10": [9.6, 0.91, 11.21], "La12": [2.46, 5.49, 6.32], "La13": [12.02, 3.93, 9.74], "La14": [10.18, 7.85, 0.79], "La16": [3.47, 0.46, 9.3], "La17": [12.09, 11.62, 2.42], "La18": [9.58, 5.61, 3.87], "La19": [8.44, 3.09, 6.86], "O20": [4.29, 10.39, 2.33], "O21": [6.39, 3.87, 1.35], "O22": [2.46, 7.37, 10.84], "O23": [6.19, 8.35, 3.75], "O24": [8.73, 5.91, 1.33], "O25": [8.49, 9.07, 7.07], "O26": [0.11, 6.09, 5.3], "O27": [2.07, 9.62, 0.95], "O28": [11.26, 0.66, 6.87], "O30": [4.57, 5.88, 10.84], "O31": [4.16, 1.7, 5.4], "O32": [2.82, 1.39, 0.2], "O33": [8.89, 3.23, 3.99], "O34": [10.14, 9.88, 2.53], "O35": [10.8, 8.89, 5.72], "O36": [3.55, 3.42, 2.16], "O37": [3.29, 3.35, 7.37], "O38": [2.4, 9.73, 9.92], "O39": [0.4, 4.67, 7.43], "O40": [1.5, 1.74, 9.81], "O41": [10.66, 6.88, 7.71], "O42": [7.19, 5.81, 3.93], "O44": [4.55, 6.21, 7.8], "O45": [3.18, 8.06, 2.6], "O46": [8.77, 0.83, 7.6], "O47": [9.46, 7.95, 9.95], "O48": [11.95, 8.68, 11.1], "O50": [4.75, 5.17, 5.42], "O51": [6.56, 2.49, 5.65], "O52": [9.72, 1.43, 1.93], "O53": [2.31, 4.81, 10.14], "O54": [4.79, 5.95, 2.5], "O55": [9.71, 5.02, 6.21], "O56": [11.41, 2.38, 3.62], "O57": [7.71, 10.71, 2.42], "O58": [1.97, 7.68, 7.79], "O59": [8.58, 7.7, 4.85], "O60": [10.87, 5.64, -0.11], "O61": [3.92, 9.6, 7.47], "O62": [8.16, 10.29, 10.43], "O63": [10.49, 2.06, 9.13], "O64": [0.8, 3.15, 0.49], "O65": [6.37, 7.19, 6.11], "O66": [2.52, 5.91, 1.13], "O67": [11.06, 7.08, 2.75], "O68": [5.32, 1.44, 7.89], "O69": [5.98, -0.15, 6.03], "O70": [5.04, 1.54, 1.55], "O71": [7.28, 5.24, 10.29], "O72": [6.74, 4.91, 7.29], "O73": [2.78, 8.43, 5.41], "O74": [7.49, 2.89, 9.17], "O75": [2.27, 1.34, 2.66], "O76": [1.34, 10.05, 7.02], "O77": [2.15, 3.42, 5.05], "O78": [10.32, 4.02, 2.0], "O79": [10.5, 10.79, 8.95], "O80": [7.17, 1.52, 0.19], "O81": [5.24, -0.79, 10.08], "O82": [2.31, 5.93, 3.71], "O83": [5.11, 2.6, 10.88], "O84": [0.95, 10.72, 4.49], "O85": [9.16, 3.51, 11.28], "O86": [2.0, 1.13, 6.6], "O87": [9.41, 4.65, 8.88], "O88": [8.75, 10.26, 4.67], "O89": [4.71, 8.5, 12.0], "Si90": [5.97, 2.55, 0.5], "Si91": [6.99, 7.27, 4.57], "Si92": [2.97, 5.82, 11.16], "Si94": [3.27, 6.41, 2.51], "Si95": [10.29, 0.75, 8.18], "Si96": [9.95, 2.65, 2.94], "Si97": [5.58, 5.83, 6.62], "Si98": [5.54, 1.4, 6.26], "Si99": [2.85, 2.44, 6.1], "Si100": [2.56, 8.91, 6.94], "Si101": [3.42, 1.88, 1.67], "Si102": [3.58, 9.21, 1.51], "Si103": [1.75, 8.85, 11.08], "Si105": [9.23, 9.02, 5.65], "Si106": [8.32, 4.05, 9.9], "Si108": [11.11, 5.65, 6.76], "Si109": [9.75, 4.83, 0.69], "P110": [9.0, 10.71, 3.18]}}, {"charge": "0", "unpaired_electrons": 0, "carriers": "on or beside the defect", "lowest_of_the_charges_tried_at_fermi_levels": "above 3.25 eV and below 4.46 eV", "formation_energy_in_r2scan_ev": 4.32, "bonds_of_the_added_P": "O at 1.54, O at 1.63, O at 1.64 Å", "other_minima": [{"uncorrected_energy_over_this_in_hse06_ev": 0.14, "unpaired_electrons": 0}, {"uncorrected_energy_over_this_in_hse06_ev": 0.42, "unpaired_electrons": 0}], "unpaired_electrons_tried_in_either_method": [0, 2], "starts": {"HSE06": 3, "r²SCAN": 46}, "largest_force_ev_per_angstrom": 0.032, "relaxed_positions_of_atoms_that_moved_over_0.15_angstrom": {"La1": [5.66, 3.91, 3.6], "La2": [4.49, 8.22, 9.47], "La3": [4.62, 9.79, 4.62], "La4": [0.67, 8.09, 4.07], "La5": [5.16, 3.97, 9.12], "La6": [7.08, 10.77, 8.14], "La7": [6.36, -0.87, 12.52], "La8": [1.33, 3.88, 2.83], "La9": [8.4, 6.69, 8.0], "La10": [9.63, 0.86, 11.31], "La12": [2.48, 5.52, 6.32], "La13": [12.06, 3.91, 9.74], "La14": [10.28, 7.82, 0.76], "La16": [3.57, 0.52, 9.42], "La17": [11.99, 11.69, 2.52], "La18": [9.58, 5.68, 3.82], "La19": [8.46, 3.11, 6.82], "O20": [4.32, 10.38, 2.37], "O21": [6.36, 3.86, 1.29], "O22": [2.52, 7.38, 10.83], "O23": [6.28, 8.47, 3.86], "O24": [8.76, 5.91, 1.29], "O25": [8.59, 9.23, 7.06], "O26": [0.17, 6.11, 5.3], "O27": [2.11, 9.6, 0.95], "O28": [11.28, 0.67, 6.92], "O29": [6.98, 8.26, 9.22], "O30": [4.61, 5.87, 10.83], "O31": [4.16, 1.67, 5.44], "O32": [2.83, 1.38, 0.27], "O33": [8.77, 3.32, 3.92], "O34": [10.52, 9.79, 2.41], "O35": [10.89, 8.85, 5.76], "O36": [3.57, 3.42, 2.23], "O37": [3.33, 3.37, 7.4], "O38": [2.5, 9.76, 9.94], "O39": [0.44, 4.66, 7.42], "O40": [1.54, 1.74, 9.88], "O41": [10.69, 6.84, 7.69], "O42": [7.19, 5.89, 3.92], "O44": [4.55, 6.18, 7.81], "O45": [3.2, 8.06, 2.63], "O46": [8.82, 0.9, 7.62], "O47": [9.49, 7.94, 9.91], "O48": [12.02, 8.68, 11.02], "O49": [7.58, 8.39, 0.18], "O50": [4.77, 5.17, 5.41], "O51": [6.54, 2.51, 5.66], "O52": [9.75, 1.47, 1.99], "O53": [2.34, 4.8, 10.16], "O54": [4.84, 5.97, 2.51], "O55": [9.78, 4.98, 6.15], "O56": [11.32, 2.5, 3.74], "O57": [8.09, 10.55, 2.12], "O58": [1.99, 7.69, 7.83], "O59": [8.61, 7.6, 5.11], "O60": [10.9, 5.59, -0.15], "O61": [3.96, 9.59, 7.44], "O62": [8.2, 10.27, 10.42], "O63": [10.53, 2.06, 9.21], "O64": [0.83, 3.15, 0.56], "O65": [6.31, 7.22, 6.14], "O66": [2.57, 5.92, 1.13], "O67": [11.19, 6.94, 2.7], "O68": [5.35, 1.45, 7.9], "O69": [6.02, -0.14, 6.04], "O70": [5.05, 1.52, 1.58], "O71": [7.28, 5.23, 10.26], "O72": [6.77, 4.94, 7.26], "O73": [2.76, 8.42, 5.43], "O74": [7.47, 2.9, 9.14], "O75": [2.26, 1.35, 2.73], "O76": [1.37, 10.07, 7.06], "O77": [2.16, 3.42, 5.09], "O78": [10.31, 4.04, 1.99], "O79": [10.51, 10.8, 8.99], "O80": [7.17, 1.5, 0.2], "O81": [5.3, -0.81, 10.1], "O82": [2.36, 5.93, 3.71], "O83": [5.09, 2.5, 10.85], "O84": [0.99, 10.76, 4.54], "O85": [9.15, 3.51, 11.26], "O86": [2.01, 1.16, 6.67], "O87": [9.39, 4.64, 8.83], "O88": [8.97, 10.06, 4.4], "O89": [4.76, 8.49, 12.04], "Si90": [5.95, 2.51, 0.49], "Si91": [7.02, 7.32, 4.64], "Si92": [3.01, 5.83, 11.16], "Si93": [0.96, 11.31, 6.04], "Si94": [3.31, 6.41, 2.52], "Si95": [10.32, 0.78, 8.24], "Si96": [9.9, 2.72, 2.97], "Si97": [5.58, 5.83, 6.62], "Si98": [5.55, 1.4, 6.28], "Si99": [2.87, 2.45, 6.14], "Si100": [2.57, 8.91, 6.97], "Si101": [3.42, 1.87, 1.75], "Si102": [3.61, 9.22, 1.53], "Si103": [1.8, 8.85, 11.07], "Si105": [9.32, 9.04, 5.65], "Si106": [8.32, 4.04, 9.87], "Si107": [8.11, 8.66, 10.35], "Si108": [11.16, 5.63, 6.73], "Si109": [9.76, 4.81, 0.66], "P110": [8.98, 9.53, 2.85]}}, {"charge": "−1", "unpaired_electrons": 1, "carriers": "on or beside the defect", "lowest_of_the_charges_tried_at_fermi_levels": "above 4.46 eV", "formation_energy_in_r2scan_ev": 8.1, "correction_included_in_hse06_ev": 0.24, "bonds_of_the_added_P": "O at 1.55, O at 1.64, La at 3.35 Å", "atoms_with_most_spin": [{"atom": "P110", "spin": 0.63}, {"atom": "O57", "spin": 0.11, "from_the_added_atom_angstrom": 1.6, "bonds": "P at 1.55, La at 2.42, La at 2.91 Å"}], "other_minima": [{"uncorrected_energy_over_this_in_hse06_ev": 0.1, "unpaired_electrons": 1}], "unpaired_electrons_tried_in_either_method": [1], "starts": {"HSE06": 2, "r²SCAN": 38}, "largest_force_ev_per_angstrom": 0.031, "relaxed_positions_of_atoms_that_moved_over_0.15_angstrom": {"La1": [5.55, 3.91, 3.61], "La2": [4.5, 8.17, 9.4], "La3": [4.83, 9.89, 4.35], "La4": [0.66, 8.08, 4.02], "La5": [5.12, 3.93, 9.13], "La6": [7.04, 10.72, 8.11], "La7": [6.22, -0.81, 12.37], "La8": [1.26, 3.88, 2.77], "La9": [8.4, 6.67, 8.11], "La10": [9.63, 0.9, 11.3], "La12": [2.47, 5.51, 6.28], "La13": [12.01, 3.93, 9.8], "La16": [3.42, 0.39, 9.23], "La17": [12.04, 11.5, 2.46], "La18": [9.61, 5.5, 3.9], "La19": [8.42, 3.07, 6.85], "O20": [4.27, 10.39, 2.15], "O21": [6.42, 3.88, 1.39], "O22": [2.53, 7.31, 10.71], "O23": [6.19, 8.21, 3.85], "O24": [8.73, 5.93, 1.35], "O25": [8.52, 9.14, 7.05], "O26": [0.15, 6.01, 5.32], "O27": [2.18, 9.6, 0.72], "O28": [11.28, 0.72, 6.96], "O30": [4.63, 5.82, 10.82], "O31": [4.15, 1.63, 5.41], "O32": [2.82, 1.4, 0.19], "O33": [8.84, 3.15, 4.03], "O34": [11.57, 9.28, 2.39], "O35": [10.86, 8.87, 5.79], "O36": [3.5, 3.44, 2.16], "O37": [3.36, 3.4, 7.32], "O38": [2.39, 9.64, 9.74], "O39": [0.45, 4.64, 7.47], "O40": [1.51, 1.72, 9.81], "O41": [10.69, 6.82, 7.72], "O42": [7.2, 5.72, 4.05], "O44": [4.55, 6.2, 7.83], "O45": [3.2, 8.04, 2.49], "O46": [8.79, 0.86, 7.66], "O47": [9.48, 7.98, 9.91], "O48": [12.0, 8.57, 10.93], "O50": [4.77, 5.22, 5.43], "O51": [6.5, 2.54, 5.69], "O52": [9.71, 1.32, 2.02], "O53": [2.39, 4.73, 10.11], "O54": [4.83, 5.95, 2.46], "O55": [9.76, 4.93, 6.24], "O56": [11.37, 2.44, 3.67], "O57": [7.13, 10.55, 2.71], "O58": [2.0, 7.69, 7.51], "O59": [8.64, 7.6, 4.97], "O60": [10.89, 5.59, -0.09], "O61": [3.99, 9.59, 7.46], "O62": [8.18, 10.33, 10.41], "O63": [10.5, 2.05, 9.24], "O64": [0.8, 3.16, 0.46], "O65": [6.45, 7.15, 6.23], "O66": [2.55, 5.9, 1.07], "O67": [11.18, 6.63, 2.76], "O68": [5.29, 1.43, 7.9], "O69": [6.05, -0.11, 6.05], "O70": [5.03, 1.57, 1.6], "O71": [7.31, 5.27, 10.27], "O72": [6.74, 4.87, 7.34], "O73": [2.89, 8.71, 5.24], "O74": [7.47, 2.89, 9.18], "O75": [2.25, 1.33, 2.65], "O76": [1.43, 10.14, 7.04], "O77": [2.18, 3.42, 5.02], "O78": [10.22, 3.93, 1.98], "O79": [10.52, 10.78, 8.99], "O80": [7.18, 1.53, 0.26], "O81": [5.22, -0.79, 10.06], "O82": [2.37, 5.93, 3.68], "O83": [5.14, 2.62, 10.93], "O84": [0.94, 10.86, 4.55], "O86": [2.0, 1.23, 6.69], "O87": [9.41, 4.61, 8.87], "O88": [8.87, 10.15, 4.5], "O89": [4.8, 8.41, 11.94], "Si90": [5.98, 2.57, 0.55], "Si91": [7.05, 7.19, 4.68], "Si92": [3.03, 5.78, 11.11], "Si93": [0.94, 11.38, 6.04], "Si94": [3.3, 6.4, 2.46], "Si95": [10.3, 0.77, 8.27], "Si96": [9.91, 2.59, 2.98], "Si98": [5.53, 1.41, 6.28], "Si99": [2.88, 2.46, 6.1], "Si100": [2.63, 8.99, 6.8], "Si101": [3.39, 1.89, 1.68], "Si102": [3.6, 9.16, 1.38], "Si103": [1.77, 8.77, 10.94], "Si105": [9.28, 9.02, 5.63], "Si106": [8.32, 4.04, 9.91], "Si107": [8.14, 8.7, 10.4], "Si108": [11.16, 5.59, 6.77], "Si109": [9.73, 4.84, 0.71], "P110": [8.53, 9.9, 2.92]}}]}